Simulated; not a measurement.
{"film": "amorphous In–Ga oxide (In:Ga = 2:1)", "defect": "an oxygen vacancy", "method": "Plane-wave PAW DFT in VASP 6.6.1, with the potentials In_d, Ga_d_GW, Zn, O and H, at 450 eV, in a periodic amorphous cell of about 72 metal atoms, made self-consistent at the one k-point (¼, ¼, ¼). Each run begins with a rough one in PBEsol, which in a charged cell gives a BRMIX warning, as it starts from neutral atoms. Every run is a single point at a structure that r²SCAN relaxed in our DFT code, in a cell that a learned potential had quenched. A defect's structure is a minimum from a search about one site. It needn't be the lowest there, nor its charge the stable one. The cell has one defect for about 100 O, and a uniform background cancels any charge. Its O are matched to the perfect film's by the least movement, which also names any vacant site, and a distance from the defect is from the nearest of that site and its H. r²SCAN and LAK are meta-GGAs, and HSE06 is a screened hybrid. A shift is a core electron's binding energy, as XPS sees it, less its element's mean in the perfect cell. An initial-state shift has no hole, and is that of the depth of r²SCAN's 1s level, for the metals too. A shift with the hole comes from the cost in total energy of taking an electron from one atom's O 1s, In 3d, Ga 2p or Zn 2p shell and out of the cell, while the valence electrons relax, without spin, and the atoms and the other core electrons are held. That cost less the 1s level's depth is set against its mean over eight O, or two atoms of that metal, drawn at random from the perfect cell, and the difference is added to the initial-state shift. A defect's cell is aligned with the perfect one on the levels of the half of the atoms that lie furthest from the defect. The atoms described are any hydroxyl's O, the nearest metal to any H on metal and, where electrons are trapped, the nearby metal or pair of metals whose spheres gain most s electrons in r²SCAN. Beside an H, those must also match the metals that hold the electrons in our DFT code. If that leaves no O or no metal, the most changed one is added, which is that within 4 Å whose 1s level the defect moves most, up or down. In, Ga and Zn count as bonded to O within 2.65, 2.35 and 2.5 Å, and to H within 2.45, 2.2 and 2.25, and H to O within 1.3.", "film's_making": "The film is modelled by 8 cubic, periodic and stoichiometric cells of 180 atoms, with no surface and no hydrogen of their own. A learned potential cooled each from a melt, at 10 K/ps from 1,900 to 700 K, at no pressure. r²SCAN relaxed the cells to zero pressure, though a cube keeps a shear stress of about 1 GPa, and aged them: it put a vacancy (neutral, and +2) or a proton at each O, or a hydride beside each metal atom, relaxed, undid that and relaxed again, and kept any form that was over 0.04 eV lower with no O–O or metal–metal bond. A wider search can still find lower ones. A sputtered or ALD film isn't made so, and its structure may differ.", "known_errors": "An initial-state shift can have the wrong sign beside a defect: in our first 450 or so defects, r²SCAN's hole added 0.4 to 1.0 eV at a hydroxyl, and took 0.3 to 1.0 eV from a metal with trapped electrons, 0.2 ± 0.1 from a hydride's metal and 0.1 ± 0.2 from an O beside a vacancy. Beside a charged defect that was alone, with no free carriers, the shifts would be roughly 0.2 eV higher for each positive charge and lower for each negative one, which can be 100% of them, and that isn't added. The few drawn atoms leave the zero of the shifts with a hole unsure by about 0.04 eV, or 8% of a shift of 0.5 eV. In five defects' cells, a cutoff of 600 eV or four k-points moved r²SCAN's shifts by at most 0.01 eV, or 2% of their mean size. Between gases, such shifts were within about 5% of those of PySCF with all electrons, though each metal had only two or three gases. No larger cell was tried, and no second code has repeated a film.", "lab_check": "Against hydroxyls' measured O 1s shifts in eight crystalline hydroxides and oxyhydroxides, r²SCAN's were 14% (0.16 eV) off on average, mostly too small, which passes our bar of 25%. LAK's and HSE06's were 12% off. In amorphous InGaZnO₄, ZnGa₂O₄ and ZnAl₂O₄, seven separations of O 1s from a metal's line, less the same in that metal's own oxide, were 92% (0.23 eV) off in r²SCAN, which misses that bar, though the sources themselves scatter by 0.1 to 0.3 eV. The shifts of metal–metal bonds in GaSe and InSe had the right sign and were 33% too small, but are too few for a test. No shift at a vacancy or a hydride was checked.", "series": "XPS shifts: oxygen vacancies in amorphous In–Ga oxide (In:Ga = 2:1)", "cell": {"name": "cell 8, site 142", "atoms_with_no_defect": "In48 Ga24 O108", "side_Å": 13.11, "film's_density_g/cm³": 6.44}, "charge": "+2", "metals_about_the_vacant_site_in_the_perfect_film": "In2Ga", "atoms_within_4_Å_of_the_defect_or_described_below,_by_their_numbers_in_this_cell,_xyz_in_Å": "the vacant site: 0.00 0.00 0.00; O 93: -1.57 1.31 -0.88; O 165: 1.90 -1.67 -0.53; Ga 67: 1.32 -1.81 1.32; In 39: 0.42 2.09 -1.57; In 20: -2.39 -0.67 -1.23; O 103: 0.63 -0.79 2.65; O 115: -0.98 -1.26 -2.63; O 144: 0.89 2.47 1.61; O 95: 1.33 0.58 -2.77; In 42: 1.07 -1.53 -2.62; O 92: -0.05 -3.09 1.17; O 138: -2.11 -2.56 -0.13; O 149: 2.46 2.15 -0.76; In 23: -1.26 2.92 1.07; Ga 66: 2.64 1.88 1.25; O 82: -2.56 -0.91 2.25; In 6: 0.56 1.29 3.43; Ga 71: -1.91 -2.64 1.92; O 106: -1.49 1.89 2.96; O 162: 3.73 0.40 0.81; O 108: -0.29 3.82 -0.54", "about_this_form": ["The film doesn't go back once this defect is undone, so its changes include a lasting rearrangement."], "atoms": [{"line": "O 1s of atom 82", "is": "the most changed O within 4 Å", "neighbours_(and_how_many_O_each_metal_has)": "Ga at 1.88 Å (5 O), In at 2.07 Å (5 O), In at 2.22 Å (6 O)", "from_the_defect_Å": 3.53, "in_the_perfect_film": "Ga at 1.89 Å (5 O), In at 2.11 Å (5 O), In at 2.27 Å (6 O), In at 2.40 Å (6 O)", "moved_from_there_Å": 0.54, "initial-state_shift_in_r²SCAN_eV": -0.13, "of_which_the_change_from_the_perfect_film_eV": -0.43, "shift_with_the_hole_eV": {"r²SCAN": -0.21, "LAK": -0.2, "HSE06": -0.22}}, {"line": "Ga 2p of atom 67", "is": "the most changed metal within 4 Å", "neighbours": "O at 1.81, 1.87, 1.88 and 1.94 Å; nearest metal Ga at 2.89 Å", "from_the_defect_Å": 2.6, "in_the_perfect_film": "O at 1.81, 1.84, 1.89 and 1.89 Å; nearest metal Ga at 3.22 Å", "moved_from_there_Å": 0.78, "initial-state_shift_in_r²SCAN_eV": 0.4, "of_which_the_change_from_the_perfect_film_eV": 0.43, "shift_with_the_hole_eV": {"r²SCAN": 0.36, "LAK": 0.37, "HSE06": 0.38}}], "other_atoms_within_4_Å": {"columns": "the atom (and its neighbours), its distance from the defect in Å, its initial-state shift in r²SCAN, and the change in that from the perfect film, in eV", "rows": ["O 93 (In4) 2.22 0.52 0.31", "O 165 (In2Ga2) 2.58 0.79 0.27", "In 39 (5 O, was 6 O) 2.65 0.33 0.26", "In 20 (6 O) 2.77 0.50 0.39", "O 103 (InGa2, was In2Ga2) 2.83 -0.03 -0.01", "O 115 (In2Ga) 3.08 0.01 0.36", "O 144 (In3Ga) 3.09 0.12 0.11", "O 95 (In3) 3.12 -0.01 0.29", "In 42 (6 O) 3.22 0.47 0.02", "O 92 (InGa3, was InGa2) 3.31 0.49 0.22", "O 138 (In2Ga2) 3.32 0.26 -0.13", "O 149 (In2Ga2) 3.35 0.82 0.36", "In 23 (6 O) 3.36 0.14 -0.07", "Ga 66 (5 O) 3.47 0.03 0.09", "In 6 (6 O) 3.70 -0.06 0.09", "Ga 71 (5 O) 3.78 -0.07 0.08", "O 106 (In4) 3.81 -0.14 -0.19", "O 162 (InGa2) 3.84 -0.12 0.23", "O 108 (In3) 3.87 -0.51 0.19"]}, "initial-state_shifts_in_r²SCAN_of_the_cell's_107_O": {"mean_change_from_the_perfect_film_of_the_13_within_4_Å_eV": 0.12, "greatest_eV": {"here": 1.2, "at_the_same_sites_in_the_perfect_film": 0.8}, "number_over_+0.8_eV": {"here": 2, "at_the_same_sites_in_the_perfect_film": 1}}, "rough_addition_to_the_shifts_beside_the_defect_if_it_were_alone,_with_no_background_or_free_carriers,_as_a_point_charge_in_the_film's_calculated_static_permittivity_eV": 0.34, "mean_seconds_for_one_hole_on_16_vCPUs,_with_the_last_two_starting_from_r²SCAN's_orbitals": {"the start in PBEsol": 285, "r²SCAN": 413, "LAK": 700, "HSE06": 2646}, "run_times": ["r²SCAN ground state, with core levels and field gradients, in VASP, 2 runs (179 to 180 atoms): 670 to 840 s each on 16 vCPUs (AMD EPYC, Intel Xeon).", "single points with a core hole in r²SCAN, then LAK, then HSE06, in VASP, 2 runs (179 atoms): 3,362 to 4,731 s each on 16 vCPUs (AMD EPYC, Intel Xeon).", "LAK ground state, with core levels and field gradients, in VASP (179 atoms): 903 s on 16 vCPUs (AMD EPYC).", "HSE06 ground state, with core levels and field gradients, in VASP (179 atoms): 2,473 s on 16 vCPUs (AMD EPYC)."]}